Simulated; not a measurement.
{"formula": "La2Cu4AgSn3", "space_group": "P-4m2", "property": "Bader charges", "method": {"name": "r²SCAN, with Bader's analysis of the density", "program": "our DFT code", "known_error": "In our tests on over 100 crystals, our DFT code's and VASP's mean charges of an element differed by 0.01 e in the median, and by about 0.3 e at most, in perchlorates, where our DFT code's match a calculation with all the electrons."}, "notes": ["Sites are numbered by element in the order of the structure's list, and are given only where an element's atoms differ by 0.05 e or more.", "A Bader charge is not an oxidation state: in a salt it's usually smaller, and in an alloy it also counts how the atoms share the space.", "Our own script averages the atoms' charges, and gives any maximum of the density on a bond between two like atoms of a non-metal or metalloid to those atoms.", "Electrons between the atoms, as in an electride, count as an atom's unless the density has a maximum there.", "The values leave out spin–orbit coupling."], "structure": {"cell": {"a": 4.499, "c": 10.364}, "sites": [["La", "2g", 0, 0.5, 0.241], ["Cu", "1a", 0, 0, 0], ["Cu", "1b", 0.5, 0.5, 0], ["Cu", "2g", 0, 0.5, 0.6255], ["Ag", "1c", 0.5, 0.5, 0.5], ["Sn", "1d", 0, 0, 0.5], ["Sn", "2g", 0, 0.5, 0.87]], "relaxed_in": "r²SCAN", "starting_structure": "a calculated one from the Alexandria database"}, "values": {"mean_charges_e": {"La": 1.53, "Cu": -0.38, "Ag": -0.37, "Sn": -0.39}, "charges_of_unlike_sites_e": {"Sn1": -0.26, "Sn2": -0.45}, "mean_basin_volumes_Å3": {"La": 23.3, "Cu": 16.7, "Ag": 21.1, "Sn": 25.0}}, "ground_state": {"method": "r²SCAN", "program": "our DFT code", "energy_above_hull_meV_per_atom": 25, "magnetic_order": "none"}, "run_times": {"this_property": ["Our DFT code, r²SCAN single point with Bader charges (10 atoms, 432 k-points): 48 s on 4 vCPUs (AMD EPYC)."]}}